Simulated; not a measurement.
{"series": "Cu(hfac)* (hfac is hexafluoroacetylacetonate, C5HO2F6), on the clean faces of conductors", "what_changes": "the face", "about": "These values are gathered from the members' own records, and the series may have further members that aren't given here. A pair of members is compared in the methods that have both. The methods disagree on it if two put it in opposite orders, each by more than any stated margin, and it's otherwise too close to tell if one is within that margin. Signs are counted likewise. A percentage is null where the mean size is within the margin. Agreement between methods doesn't show that they're right.", "quantities": [{"quantity": "the energy of Cu(solid) + 2 H2O(g) + 5 CH4(g) + 6 HF(g) → Cu(hfac)* + 14.5 H2(g), in eV", "methods_and_checks": ["Plane-wave PAW DFT. rev-vdW-DF2 made the structures and vibrations, from starts that learned potentials proposed, and r²SCAN+rVV10, optB88-vdW and RPBE are single points on those structures. optB88-vdW is close kin to rev-vdW-DF2, so their agreement shows little, and RPBE has no dispersion, so it binds large fragments too weakly. A star marks what is adsorbed. Each fragment is alone in its cell on a clean face, where a film that grows is crowded and rough. Energies are electronic, with no zero-point energy unless they say so. Against 9 binding energies of H, O and small molecules on Ru, Rh and Ir, derived from measurements, the mean absolute error was 0.33 eV (29% of the mean size) in rev-vdW-DF2, 0.49 (43%) in r²SCAN+rVV10, 0.33 (29%) in optB88-vdW and 0.29 (25%) in RPBE. In rev-vdW-DF2, all of them were too strong. RPBE's error is mostly that of NH₃ and two alkanes, which it binds too weakly or not at all. In rev-vdW-DF2, 7 differences between them of over 0.2 eV (0.61 on average) were 25% off, and 100% had the right sign. So rev-vdW-DF2 missed our pass mark (0.2 eV and 25%, with differences under 50% off and 85% right in sign). Trends between faces are barely tested. No measured case had a halogen, a precursor or a large ligand, or was on Mo or a compound. In all 26 whole reactions that were checked against tabulated enthalpies (of metal halides, carbonyls and RuO₄), all four methods put the way from the gaseous precursor to the film too far uphill, by a mean 1.6 to 1.9 eV a molecule (47% to 57% of the mean size). Their spread doesn't show this error, and how it's shared among the steps is unknown."], "members": [{"member": "Cu(111)", "rev-vdW-DF2": 9.56, "r²SCAN+rVV10": 10.12, "optB88-vdW": 9.12, "RPBE": 11.77}, {"member": "η₂-CuAl(001)", "rev-vdW-DF2": 7.13, "r²SCAN+rVV10": 7.76, "optB88-vdW": 6.56, "RPBE": 10.12}, {"member": "θ-CuAl₂(001)", "rev-vdW-DF2": 6.91, "r²SCAN+rVV10": 7.5, "optB88-vdW": 6.4, "RPBE": 9.9}, {"member": "θ-CuAl₂(101)", "rev-vdW-DF2": 7.63, "r²SCAN+rVV10": 8.08, "optB88-vdW": 7.21, "RPBE": 10.62}], "agreement": {"margin": 0.05, "all methods but RPBE": {"on_each_member's_sign": {"agree": 4, "disagree": 0}, "on_each_pair's_order": {"agree": 6, "disagree": 0}}, "all methods": {"on_each_member's_sign": {"agree": 4, "disagree": 0}, "on_each_pair's_order": {"agree": 6, "disagree": 0}}, "r²SCAN+rVV10 against rev-vdW-DF2": {"on_each_member's_sign": {"agree": 4, "disagree": 0}, "on_each_pair's_order": {"agree": 6, "disagree": 0}, "mean_difference": 0.557, "mean_absolute_difference_as_percent_of_the_mean_size": 7.1, "mean_absolute_difference_in_changes_between_members_as_percent_of_their_mean_size": 6.7}, "optB88-vdW against rev-vdW-DF2": {"on_each_member's_sign": {"agree": 4, "disagree": 0}, "on_each_pair's_order": {"agree": 6, "disagree": 0}, "mean_difference": -0.485, "mean_absolute_difference_as_percent_of_the_mean_size": 6.2, "mean_absolute_difference_in_changes_between_members_as_percent_of_their_mean_size": 6.2}, "RPBE against rev-vdW-DF2": {"on_each_member's_sign": {"agree": 4, "disagree": 0}, "on_each_pair's_order": {"agree": 6, "disagree": 0}, "mean_difference": 2.79, "mean_absolute_difference_as_percent_of_the_mean_size": 35.8, "mean_absolute_difference_in_changes_between_members_as_percent_of_their_mean_size": 27.7}}}]}